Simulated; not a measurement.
{"formula": "Gd3CuSnS7", "space_group": "P6_3", "property": "effective masses", "method": {"name": "r²SCAN without spin–orbit coupling or phonons, as the bare bands' conductivity masses, averaged over each edge's carriers at 300 K", "program": "The DFT code and BoltzTraP2 26.3.1", "known_error": "We have no test on magnets, whose masses depend strongly on the functional."}, "notes": ["A carrier's mass is the harmonic mean over directions.", "The distance to the next band is the least at one k-point, among the states within 0.1 eV of the edge.", "The masses are averaged over magnetic domains.", "A density-of-states mass is that of one band with both spins which would hold as many carriers.", "The moments are held in their order, which a real crystal may have lost at 300 K. Another order, even of nearly the same energy, can halve or double a heavy mass.", "Coordinates of k are in the reciprocal axes of the conventional cell.", "The remaining notes are on the crystal's structure and ground state.", "The gap in r²SCAN is typically 20 to 30% too narrow, by our tests.", "r²SCAN can choose the wrong magnetic order, or give one to a crystal that really has none."], "caution": "The crystal's structure or ground state is in some doubt; see the notes after the results.", "values": {"electron_mass_mₑ": 1.1, "electron_masses_by_direction_mₑ": {"in the ab plane": 2.4, "along c": 0.52}, "electron_density_of_states_mass_mₑ": 1.7, "effective_density_of_conduction_states_at_300_K_per_cm3": 5.4e+19, "conduction_bottom_at": "near k = (0, 0, 0.35)", "distance_to_the_next_conduction_band_of_its_spin_eV": 0.09, "distance_to_the_conduction_bottom_of_the_other_spin_eV": 0.02, "hole_mass_mₑ": 1.4, "hole_masses_by_direction_mₑ": {"in the ab plane": 1.1, "along c": 3.0}, "hole_density_of_states_mass_mₑ": 1.5, "effective_density_of_valence_states_at_300_K_per_cm3": 4.7e+19, "valence_top_at": "near k = (0, 0, 0.35)", "distance_to_the_next_valence_band_of_its_spin_eV": 0.0, "distance_to_the_valence_top_of_the_other_spin_eV": 0.04}, "structure": {"cell": {"a": 9.825, "c": 6.261}, "sites": [["Gd", "6c", 0.151, 0.3601, 0], ["Cu", "2a", 0, 0, 0.1086], ["Sn", "2b", "1/3", "2/3", 0.4331], ["S", "2b", "1/3", "2/3", 0.8132], ["S", "6c", 0.0836, 0.5622, 0.2573], ["S", "6c", 0.1133, 0.2588, 0.5777]], "relaxed_in": "r²SCAN", "starting_structure": "a calculated one from the Materials Project"}, "ground_state": {"method": "r²SCAN", "program": "dft", "energy_above_hull_meV_per_atom": 0, "magnetic_order": "ferrimagnetic", "kind_of_order_is_decided_in_this_method": false}, "notes_on_the_results": {"notes": ["The remaining notes are on the crystal's structure and ground state.", "The magnetic order is undecided, since the lowest states are too close to rank with confidence."]}, "run_times": {"this_property": ["r²SCAN single point with band energies, 11 runs (24 atoms, 96 k-points, spin-polarised): from 51 s (bands at 2 k-points) to 3.5 min (bands at 160 k-points) on 16 vCPUs (AMD EPYC), summing to 27 min.", "BoltzTraP2, band interpolation and Boltzmann transport (24 atoms, 26 bands, 699 irreducible k-points): 46 s on 4 vCPUs (AMD EPYC).", "Together these used 7.3 vCPU-hours."]}}